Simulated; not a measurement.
{"formula": "C3H16N6O2S3", "space_group": "C2/c", "property": "Bader charges", "method": {"name": "r²SCAN+rVV10, with Bader's analysis of the density", "program": "our DFT code", "known_error": "In our tests on over 100 crystals, our DFT code's and VASP's mean charges of an element differed by 0.01 e in the median, and by about 0.3 e at most, in perchlorates, where our DFT code's match a calculation with all the electrons."}, "notes": ["Sites are numbered by element in the order of the structure's list, and are given only where an element's atoms differ by 0.05 e or more.", "A Bader charge is not an oxidation state: in a salt it's usually smaller, and in an alloy it also counts how the atoms share the space.", "Our own script averages the atoms' charges, and gives any maximum of the density on a bond between two like atoms of a non-metal or metalloid to those atoms.", "The remaining notes are on the crystal's structure and ground state.", "In a crystal of molecules, the gap in r²SCAN+rVV10 was typically 35 to 45% narrower than by G₀W₀ in our tests."], "values": {"mean_charges_e": {"C": 1.0, "H": 0.5, "O": -1.23, "N": -1.31, "S": -0.24}, "charges_of_unlike_sites_e": {"H1": 0.51, "H2": 0.59, "H3": 0.46, "H4": 0.45, "H5": 0.49, "H6": 0.47, "H7": 0.48, "H8": 0.59}, "mean_basin_volumes_Å3": {"C": 6.4, "H": 2.8, "O": 18.3, "N": 15.4, "S": 29.7}}, "structure": {"cell": {"a": 7.912, "b": 8.72, "c": 16.414, "beta": 88.11}, "sites": [["C", "4e", 0, 0.1841, 0.25], ["C", "8f", 0.1251, 0.1386, 0.5637], ["H", "8f", 0.0079, 0.2257, 0.0305], ["H", "8f", 0.1122, 0.3987, 0.1181], ["H", "8f", 0.127, 0.0109, 0.7794], ["H", "8f", 0.1441, 0.086, 0.4434], ["H", "8f", 0.1952, 0.4762, 0.9624], ["H", "8f", 0.2115, 0.464, 0.3606], ["H", "8f", 0.2364, 0.1612, 0.2953], ["H", "8f", 0.2725, 0.3137, 0.0873], ["O", "8f", 0.1725, 0.3677, 0.0678], ["N", "8f", 0.084, 0.1515, 0.4862], ["N", "8f", 0.1308, 0.1055, 0.2771], ["N", "8f", 0.2442, 0.0377, 0.5823], ["S", "4e", 0, 0.3816, 0.25], ["S", "8f", 0.0244, 0.2461, 0.6382]], "relaxed_in": "r²SCAN+rVV10", "starting_structure": "a calculated one from the Materials Project"}, "ground_state": {"method": "r²SCAN+rVV10", "program": "our DFT code", "energy_above_hull_meV_per_atom": 30, "magnetic_order": "none"}, "run_times": {"this_property": ["Our DFT code, r²SCAN+rVV10 single point with Bader charges (60 atoms, 96 k-points): 30 s on 16 vCPUs (AMD EPYC)."]}}